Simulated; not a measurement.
{"material": "amorphous Ga₆₁Sn₂₉Hf₁₀ oxide", "family": "amorphous oxide semiconductors", "design": {"base": "Ga", "second": "Hf", "second_percent": 10, "third": "Sn", "third_percent": 29, "fourth": null, "fourth_percent": 0}, "nominal_atomic_percent": {"Ga": 22.63, "Hf": 3.71, "O": 62.89, "Sn": 10.76}, "method": "One cell of this glass, which learned potentials quenched from the melt and DFT then relaxed. One cell's values scatter about the glass's. Springs kept the hot anions from pairing. So fast a quench leaves more disorder than a real glass has, and the composition may really crystallise or unmix. VASP then calculated the cells in r²SCAN+rVV10 at one k-point, without spin. A learned potential proposes how the ions follow a strain or a field, and directions in which it slides are pinned. That can leave one cell's modulus a fifth too high. The moduli are Voigt's averages, an upper bound. Neighbours are counted within 1.32 times the cation's usual distance to its three nearest anions, and their means are over the cations. The mean bond length averages each kind of bond's median. The formation energy is from the elements' crystals and molecules, with no correction. The electrons' responses are plain r²SCAN's. The spectrum is of independent electrons on a finer mesh, with the empty bands raised by HSE06's shift. Tauc's line is fitted where α is 30,000 to 200,000 per cm, and no gap is given where it ends well below the cells' lowest transitions. The index is at 633 nm, from ε∞ in a finite field, with that spectrum's dispersion.", "check_against_measurements": {"summary": "Against measurements on dense films and bulk glasses of oxides and oxynitrides, this method's mean error, and its root-mean-square error in a change, were: density 1% low and 5% (45 cases); Young's modulus 18% low and 21% (29 cases); index 1% high and 3% (34 cases); dielectric constant κ 3% low and 37% (76 cases); Tauc gap 13% low and 23% (31 cases, and 1 with no value). Over amorphous materials of all sorts, they were 1% high and 2% for 50 bond lengths, and 1% high and 13% for 53 coordination numbers. No formation energy or thermal conductivity was compared.", "properties": {"density": {"bar": "met", "least_change_taken_as_resolved": "12%"}, "Young's modulus": {"bar": "missed, with an error in a change of 21% (23% among films), against a bar of 11% and 64% for predicting no change", "least_change_taken_as_resolved": "26%"}, "refractive index": {"bar": "missed, with an error in a change of 4.1% among films, against a bar of 3.5% and 19% for predicting no change", "least_change_taken_as_resolved": "7%"}, "dielectric constant κ": {"bar": "missed, with an error in a change of 37% (45% among films), against a bar of 15% and 90% for predicting no change", "least_change_taken_as_resolved": "57%"}, "mean bond length": {"bar": "missed, with an error in a change of 2.7% among films, against a bar of 2% and 22% for predicting no change", "least_change_taken_as_resolved": "4%"}, "mean coordination number": {"bar": "missed, with an error in a change of 13% (15% among films), against a bar of 10% and 69% for predicting no change", "least_change_taken_as_resolved": "17%"}}}, "atoms_in_the_cell": {"Ga": 22, "Hf": 4, "O": 61, "Sn": 10}, "density_g_per_cm3": 6.34, "youngs_modulus_gpa": 131.511, "mean_coordination": 5.306, "mean_bond_length_angstrom": 1.984, "formation_energy_ev_per_atom": -2.155, "static_dielectric_constant": 13.758, "refractive_index": 1.979, "bulk_modulus_gpa": 125.731, "shear_modulus_gpa": 49.602, "electronic_dielectric_constant": 3.79, "hse06_gap_between_levels_at_gamma_ev": 3.397, "failures": [], "structure_from_the_learned_potential": {"cubic_cell_side_angstrom": 10.499, "positions_angstrom": {"Ga": [[2.284, 10.113, 2.507], [0.714, 2.579, 2.06], [7.636, 8.18, 6.593], [8.811, 3.227, 3.868], [3.809, 0.979, 9.047], [1.856, 6.367, 7.737], [4.603, 5.269, 8.287], [9.093, 2.442, 6.681], [7.264, 0.501, 8.3], [3.086, 1.98, 4.168], [9.773, 9.36, 1.476], [6.625, 4.869, 3.329], [5.418, 10.32, 0.612], [4.38, 8.399, 8.521], [5.616, 2.799, 6.934], [5.259, 0.023, 6.045], [1.386, 4.463, 0.001], [1.595, 4.813, 4.542], [10.369, 6.725, 5.586], [7.467, 5.276, 6.372], [3.112, 5.834, 2.173], [5.972, 1.439, 3.61]], "Hf": [[7.985, 1.589, 1.038], [0.109, 1.32, 9.399], [5.678, 6.592, 0.501], [9.048, 6.566, 9.558]], "O": [[6.615, 3.018, 0.327], [6.44, 0.697, 1.963], [8.496, 5.089, 3.073], [0.623, 4.16, 3.057], [5.499, 7.089, 9.066], [5.937, 10.018, 4.292], [2.783, 4.19, 1.318], [4.669, 4.896, 10.075], [2.867, 7.439, 9.041], [0.843, 9.687, 9.21], [4.43, 2.436, 3.015], [6.724, 9.754, 7.034], [1.001, 5.286, 6.28], [3.787, 8.093, 4.555], [0.903, 10.454, 6.3], [2.159, 1.544, 8.504], [1.961, 4.7, 8.756], [3.653, 6.209, 6.953], [0.506, 6.537, 3.895], [1.044, 2.586, 0.26], [8.956, 2.531, 9.921], [4.19, 9.767, 9.743], [2.09, 3.095, 5.266], [4.022, 9.994, 2.147], [6.261, 6.942, 6.507], [5.846, 1.769, 5.451], [1.19, 9.331, 1.284], [6.158, 8.539, 1.169], [7.488, 2.327, 7.687], [5.393, 4.97, 1.967], [1.347, 9.388, 3.952], [3.495, 0.499, 5.158], [1.529, 6.434, 1.217], [9.214, 0.46, 8.021], [9.542, 7.596, 0.959], [6.027, 6.88, 3.651], [3.987, 9.294, 6.985], [9.226, 9.04, 5.825], [3.243, 5.447, 3.991], [1.75, 1.358, 2.958], [6.96, 0.327, 10.065], [10.1, 5.022, 0.326], [8.626, 6.652, 5.887], [9.445, 2.269, 2.358], [9.087, 9.874, 3.032], [4.235, 1.58, 0.234], [8.659, 8.128, 8.291], [1.134, 7.849, 6.586], [7.457, 5.7, 0.017], [8.675, 5.149, 8.19], [6.001, 4.727, 5.118], [4.035, 7.27, 1.613], [9.557, 0.335, 0.424], [7.1, 2.927, 3.175], [8.626, 3.924, 5.636], [0.448, 6.948, 8.993], [6.256, 4.462, 7.772], [5.181, 1.169, 7.844], [9.394, 1.657, 5.012], [3.958, 3.592, 7.388], [0.076, 2.712, 7.729]], "Sn": [[10.264, 9.247, 7.588], [5.204, 8.605, 3.023], [1.533, 8.027, 10.347], [4.755, 6.393, 5.218], [2.49, 9.288, 5.636], [10.124, 10.36, 4.606], [10.125, 5.898, 2.174], [1.987, 3.199, 7.321], [7.588, 3.873, 9.31], [4.663, 3.327, 1.028]]}}, "structure_relaxed_by_dft": {"cubic_cell_side_angstrom": 10.493, "positions_angstrom": {"Ga": [[2.287, 10.102, 2.509], [0.715, 2.581, 2.048], [7.636, 8.185, 6.565], [8.823, 3.236, 3.861], [3.801, 0.966, 9.035], [1.85, 6.362, 7.731], [4.585, 5.262, 8.301], [9.091, 2.438, 6.681], [7.261, 0.51, 8.294], [3.081, 1.983, 4.163], [9.763, 9.352, 1.465], [6.617, 4.859, 3.345], [5.406, 10.314, 0.616], [4.408, 8.383, 8.503], [5.62, 2.814, 6.922], [5.256, 0.025, 6.048], [1.387, 4.486, 0.009], [1.584, 4.815, 4.535], [10.363, 6.734, 5.576], [7.471, 5.281, 6.395], [3.12, 5.818, 2.177], [5.978, 1.433, 3.609]], "Hf": [[7.98, 1.581, 1.03], [0.123, 1.327, 9.387], [5.678, 6.582, 0.519], [9.048, 6.576, 9.555]], "O": [[6.601, 3.01, 0.326], [6.448, 0.686, 1.967], [8.489, 5.09, 3.067], [0.591, 4.153, 3.063], [5.506, 7.062, 9.071], [5.937, 10.0, 4.297], [2.764, 4.155, 1.35], [4.634, 4.894, 10.097], [2.888, 7.423, 9.026], [0.858, 9.68, 9.2], [4.432, 2.433, 3.008], [6.716, 9.743, 7.039], [0.989, 5.283, 6.281], [3.784, 8.085, 4.549], [0.914, 10.46, 6.29], [2.152, 1.536, 8.484], [1.97, 4.7, 8.752], [3.647, 6.203, 6.947], [0.512, 6.54, 3.881], [1.04, 2.588, 0.246], [8.944, 2.525, 9.911], [4.175, 9.743, 9.737], [2.081, 3.095, 5.264], [4.03, 9.983, 2.141], [6.242, 6.956, 6.512], [5.848, 1.769, 5.444], [1.191, 9.314, 1.283], [6.163, 8.521, 1.173], [7.478, 2.338, 7.679], [5.373, 4.971, 1.976], [1.346, 9.366, 3.949], [3.491, 0.495, 5.149], [1.529, 6.411, 1.193], [9.211, 0.478, 8.002], [9.503, 7.581, 0.966], [6.03, 6.866, 3.655], [3.984, 9.286, 6.978], [9.224, 9.056, 5.809], [3.244, 5.442, 4.0], [1.735, 1.349, 2.962], [6.959, 0.315, 10.062], [10.075, 5.016, 0.32], [8.609, 6.658, 5.85], [9.436, 2.255, 2.345], [9.082, 9.869, 3.03], [4.23, 1.57, 0.233], [8.668, 8.126, 8.275], [1.136, 7.851, 6.582], [7.454, 5.694, 0.023], [8.673, 5.161, 8.178], [5.986, 4.715, 5.144], [4.018, 7.274, 1.604], [9.56, 0.335, 0.41], [7.096, 2.935, 3.182], [8.627, 3.932, 5.639], [0.46, 6.945, 9.006], [6.251, 4.47, 7.795], [5.181, 1.169, 7.836], [9.4, 1.664, 5.003], [3.953, 3.585, 7.387], [0.078, 2.727, 7.737]], "Sn": [[10.262, 9.26, 7.577], [5.211, 8.595, 3.027], [1.575, 8.026, 10.335], [4.749, 6.389, 5.222], [2.489, 9.281, 5.634], [10.132, 10.368, 4.592], [10.103, 5.901, 2.168], [1.982, 3.207, 7.314], [7.593, 3.882, 9.314], [4.652, 3.317, 1.037]]}}, "run_times": ["melt and quench on the learned potential PET-MAD-S 1.6, 6 runs (97 to 102 atoms): 4,056 to 4,746 s each on 4 vCPUs (Intel Xeon).", "r²SCAN+rVV10 relaxation in VASP, 6 runs (97 to 102 atoms): 552 to 3,690 s each on 16 vCPUs (AMD EPYC, Intel Xeon).", "r²SCAN response to a field in VASP, 4 runs (97 to 102 atoms): 1,282 to 2,392 s each on 16 vCPUs (AMD EPYC, Intel Xeon).", "r²SCAN+rVV10 force constants in VASP, 4 runs (97 to 102 atoms): 1,988 to 2,602 s each on 16 vCPUs (AMD EPYC, Intel Xeon).", "r²SCAN+rVV10 elastic constants in VASP, 6 runs (97 to 102 atoms): 2,192 to 3,666 s each on 16 vCPUs (AMD EPYC, Intel Xeon).", "HSE06 levels in VASP, 4 runs (97 to 102 atoms): 239 to 456 s each on 16 vCPUs (AMD EPYC, Intel Xeon).", "r²SCAN optical spectrum in VASP, 4 runs (97 to 102 atoms): 1,163 to 1,907 s each on 16 vCPUs (AMD EPYC, Intel Xeon)."]}